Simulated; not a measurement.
{"formula": "HfZrFeCo", "space_group": "F-43m", "property": "plasma frequency and Fermi velocity", "method": {"name": "r²SCAN", "program": "The DFT code and BoltzTraP2 26.3.1", "known_error": "In our tests on 28 metals, its plasma frequencies missed the measured ones by 13% in the median and were mostly too high, most of all in the magnets Fe and FeSn, at 1.7 and 2.6 times the measured."}, "notes": ["BoltzTraP2 interpolated the bands from 286 irreducible k-points. The sums over the Fermi surface are at 300 K, without spin–orbit coupling. The plasma frequency is Drude's, unscreened. All electrons are taken to have one mean free path λ, which isn't calculated. Correlations that make electrons heavier are left out.", "These are the figures of the magnetic order that is given, and can change much with that order.", "The remaining notes are on the crystal's structure and ground state.", "r²SCAN puts the magnetic metals Cr, Fe and Co too low in energy beside many of their compounds, so one that has been made can seem unstable, most of all where that element is among its competing phases.", "r²SCAN can give a metal moments that are too large, or that the real one lacks, and can choose the wrong order."], "structure": {"cell": {"a": 6.352}, "sites": [["Hf", "4a", 0, 0, 0], ["Zr", "4b", 0.5, 0.5, 0.5], ["Fe", "4c", 0.25, 0.25, 0.25], ["Co", "4d", 0.75, 0.75, 0.75]], "relaxed_in": "r²SCAN", "starting_structure": "a calculated one from the Alexandria database"}, "values": {"plasma_frequency_eV": 4.65, "rms_fermi_velocity_1e5_m_per_s": 5.33, "resistivity_times_mean_free_path_1e-16_ohm_m2": 12.6, "spin_polarisation_of_current_percent": 46}, "ground_state": {"method": "r²SCAN", "program": "dft", "energy_above_hull_meV_per_atom": 53, "magnetic_order": "ferromagnetic"}, "notes_on_the_results": {"notes": ["The mean plasma frequency is 3.98 eV for the majority spin and 2.41 eV for the minority spin, which add in squares. In these sums the two spins have 0.32 and 0.15 states per eV and atom, with root-mean-square velocities of 5.50 and 4.96 × 10⁵ m/s. With one relaxation time, the current's spin polarisation is 46%, in favour of the majority spin."]}, "run_times": {"this_property": ["r²SCAN single point with band energies, 3 runs (4 atoms, 15×15×15 k-mesh, spin-polarised): from 37 s (bands at 56 k-points) to 44 s (bands at 120 k-points) on 4 vCPUs (AMD EPYC), summing to 2.1 min.", "r²SCAN single point with band energies, 2 runs (4 atoms, 15×15×15 k-mesh, bands at 320 k-points, spin-polarised): 20 to 22 s each on 16 vCPUs (AMD EPYC).", "BoltzTraP2, band interpolation and Boltzmann transport, 3 runs (4 atoms, 7 bands): from 10 s (56 irreducible k-points) to 11 s (286 irreducible k-points) on 4 vCPUs (AMD EPYC), summing to 31 s.", "Together these used 22 vCPU-minutes."]}}